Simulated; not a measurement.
{"material": "amorphous SiO₂/largely crystalline HfO₂ with an oxide layer of 75% Sm and 25% Rb", "family": "dipole layers between amorphous silica and largely crystalline hafnia", "design": {"dopant": "Rb", "codopant": "Sm", "share": 75}, "added_cations_1e14_per_cm2": {"Rb": 1.81, "Sm": 5.44}, "method": "Learned potentials made this structure. NEP89 quenched the two films, and PET-MAD relaxed them, and then, with every mass set to 25 u, melted the middle of the stack at 5000 K, held it at 3200 K for 4.5 ps, cooled it to 1400 K in 9 ps and then to 100 K, and relaxed it. r²SCAN in our DFT code at 500 eV (PAW, Γ point, dipole correction) then relaxed it for up to 12 steps, towards 0.12 eV/Å. Atoms tagged 0 stayed where the potentials put them, and those tagged 2 moved as one body. The undoped stacks' and crystalline oxides' values were calculated beforehand in our DFT code, with the same PAW files. A threshold shift is the vacuum step of a blank, which is the same stack with a layer of HfO₂, less this stack's. The learned potential is poor for open 4f shells, so it melted Y in place of Sm, and only the DFT relaxation tells the two apart. There Sm is trivalent, with its 4f electrons held in the core, so their levels are left out of the gap.", "check_against_measurements": "This method missed its check: for six elements, differences between mean shifts were 0.32 V off, where 0.25 was allowed and predicting no change gives 0.44. That supports a large change's direction, and not its size. The other quantities are unchecked. No measured shift was compared for Rb. No measured shift was compared for Sm.", "limits": "There is no silicon channel, gate metal or fixed charge, and the layer was put at the interface by hand. The potentials have no explicit long-range electrostatics. PET-MAD's energies favour large dipoles more than r²SCAN's do, so it probably exaggerates differences between layers. The slab's free faces can set its gap. The melt's height is fixed by an assumed volume for each oxide, which the added thickness mostly repeats.", "note": "This is one small glass. Its step scatters from glass to glass by 0.6 to 1.2 V, depending on the layer, so only the mean of many is a prediction. A state's shares are as our DFT code divides it among the atoms, and another division would give other shares.", "caution": "Some of these results are doubtful; see the notes after them.", "zero_of_the_shifts": "The blank only adds HfO₂ to HfO₂, which should shift nothing, yet its vacuum step lies 0.26 ± 0.05 V from that of the stack with no layer, for an unknown cause. So the zero of these shifts is unsure by about that much, and those from the blank were mostly more negative than the measured ones.", "threshold_shift_of_all_cells_V": {"mean": -0.799, "standard_error": 0.088, "cells": 126, "mean_from_the_stack_with_no_layer": -0.53}, "r2SCAN": {"vacuum_step_hafnia_less_silica_eV": 0.018, "slab_gap_eV": 3.947, "highest_filled_state_shares": {"O": 0.95, "Si": 0.0, "Hf": 0.05, "Sm": 0.0, "Rb": 0.0}, "lowest_empty_state_shares": {"O": 0.66, "Si": 0.31, "Hf": 0.01, "Sm": 0.01, "Rb": 0.01}, "threshold_shift_V": -1.626, "largest_force_left_eV_per_angstrom": 0.231, "dopants": {"Rb": {"effective_coordination_number": 8.27, "oxygen_bond_angstrom": 3.112, "share_of_its_oxygens_on_Si": 0.65, "share_of_its_oxygens_on_Hf": 0.47}, "Sm": {"effective_coordination_number": 5.64, "oxygen_bond_angstrom": 2.345, "share_of_its_oxygens_on_Si": 0.39, "share_of_its_oxygens_on_Hf": 0.61}}, "Si_O_Si_bridges": 43, "oxygens_on_one_Si": 10, "O_O_bonds": 0}, "structure_from_the_learned_potentials": {"cell_angstrom": [10.5, 10.5, 29.0], "elements": "O O O Si O Si O Si O O O Si Si O Si O Si O O Si O O O Si Si O O O Si Si O Si O Si O Si O Si O Si O O Si O Si O O O O Si O O O O O O O O O O Si O Si O Si O O O O O Si O Hf Hf O Hf O O O O O O Hf O Hf Hf O Hf O Hf O O O O O Hf Hf Hf O O Hf O Hf O O O O Hf Hf O O O Hf O O O Hf O O Hf O O O Hf O O O O O O Hf O Hf O O O Hf O O Hf O O Hf O Sm Rb Sm O O O O O Sm Sm Sm O O Rb O Sm O O", "tags": "111010011010001111101001000000111001010101100100101101010011110010001110222112122122121111221112111212121121212122121122212221212111212212121221111111111111111111", "positions_angstrom": [[2.628, 5.741, 10.079], [5.894, 1.904, 13.803], [4.646, 0.104, 9.901], [3.048, 6.274, 8.571], [6.227, 3.288, 11.166], [3.704, 4.766, 6.106], [3.866, 1.414, 7.616], [5.19, 0.529, 13.266], [3.387, 9.002, 11.976], [5.513, 8.206, 5.491], [9.063, 3.377, 13.157], [8.765, 9.824, 6.424], [5.03, 0.634, 8.433], [2.208, 0.648, 5.667], [3.544, 10.362, 11.09], [6.316, 10.38, 12.15], [5.62, 7.126, 9.156], [8.22, 9.078, 11.08], [8.397, 1.211, 10.016], [8.962, 6.721, 6.615], [2.146, 6.826, 12.794], [8.94, 5.704, 7.895], [10.147, 10.12, 5.58], [2.295, 8.384, 13.088], [7.987, 1.631, 8.41], [7.657, 6.452, 5.644], [0.04, 3.918, 9.052], [5.44, 9.821, 7.542], [5.764, 9.775, 5.935], [8.961, 4.293, 8.691], [3.954, 0.934, 12.249], [6.715, 8.849, 11.647], [0.641, 1.548, 9.219], [3.611, 1.467, 6.016], [2.461, 5.691, 5.503], [6.746, 6.349, 13.422], [8.666, 0.412, 7.614], [0.163, 0.093, 13.359], [1.766, 6.825, 7.75], [1.007, 10.468, 9.162], [6.324, 6.992, 7.689], [8.169, 4.504, 10.042], [2.596, 4.399, 11.024], [6.371, 1.542, 8.483], [6.106, 6.777, 6.083], [9.536, 0.517, 12.14], [8.414, 3.063, 7.761], [5.112, 5.533, 5.68], [2.205, 10.381, 10.201], [1.471, 6.856, 6.141], [6.054, 8.183, 10.309], [10.259, 9.697, 9.832], [4.819, 0.511, 5.339], [3.144, 4.329, 12.505], [8.879, 8.308, 7.02], [5.729, 5.625, 9.79], [3.632, 4.993, 7.726], [3.628, 3.132, 5.694], [6.62, 7.93, 12.951], [0.972, 3.751, 11.332], [9.112, 10.363, 10.715], [5.415, 5.762, 14.063], [1.202, 9.896, 6.086], [1.726, 8.403, 5.606], [6.696, 4.736, 10.755], [1.096, 9.805, 7.69], [4.09, 7.516, 8.77], [7.354, 10.024, 5.607], [5.002, 10.044, 14.467], [2.688, 3.195, 9.841], [1.063, 2.978, 9.831], [10.402, 6.494, 5.873], [4.158, 9.492, 23.227], [9.415, 9.487, 23.239], [5.305, 0.739, 23.661], [4.386, 9.584, 19.68], [9.5, 4.865, 16.832], [0.379, 2.487, 21.842], [1.337, 1.019, 19.937], [5.63, 5.991, 21.842], [5.301, 4.242, 23.656], [1.428, 4.249, 20.061], [4.154, 5.988, 23.226], [8.161, 2.487, 21.656], [5.385, 6.818, 18.357], [1.496, 0.739, 22.124], [2.882, 9.641, 18.326], [1.011, 4.389, 16.587], [6.505, 0.665, 19.985], [7.851, 3.921, 17.861], [0.382, 9.488, 21.844], [8.156, 5.99, 21.655], [6.73, 4.003, 19.98], [8.268, 10.223, 17.192], [1.69, 5.903, 17.62], [1.491, 7.738, 22.12], [5.576, 2.415, 19.596], [2.484, 1.178, 18.018], [5.641, 9.179, 18.199], [2.865, 0.744, 23.599], [8.966, 4.406, 14.865], [0.058, 7.733, 23.654], [8.526, 6.39, 19.615], [5.3, 7.739, 23.657], [7.348, 3.661, 15.822], [3.969, 1.208, 19.422], [8.119, 0.739, 23.617], [2.524, 5.937, 19.455], [4.155, 2.488, 23.228], [1.26, 2.83, 17.94], [2.904, 5.985, 21.637], [10.406, 2.704, 15.506], [1.492, 4.237, 22.121], [2.91, 9.5, 21.639], [9.104, 2.341, 18.02], [5.636, 9.492, 21.847], [10.475, 2.686, 19.568], [4.292, 5.203, 18.794], [2.861, 4.24, 23.595], [9.413, 2.484, 23.238], [0.376, 5.986, 21.838], [1.418, 7.586, 20.055], [8.116, 7.739, 23.612], [6.746, 4.239, 22.138], [0.058, 4.236, 23.656], [9.299, 4.49, 19.442], [2.908, 2.486, 21.638], [0.511, 5.115, 14.688], [2.862, 7.741, 23.589], [9.374, 0.329, 19.641], [7.882, 9.73, 19.067], [4.57, 7.132, 16.59], [9.41, 5.985, 23.238], [9.774, 10.496, 14.695], [8.115, 4.238, 23.612], [8.165, 9.496, 21.656], [9.698, 0.985, 16.499], [0.062, 0.736, 23.659], [0.817, 9.139, 12.942], [6.75, 0.74, 22.141], [6.927, 7.706, 19.996], [5.635, 2.489, 21.848], [6.745, 7.74, 22.139], [1.293, 1.193, 13.308], [7.594, 2.135, 12.321], [9.766, 7.824, 15.943], [4.149, 9.273, 16.234], [3.772, 1.245, 16.517], [2.798, 8.382, 14.65], [7.284, 5.936, 18.09], [7.129, 5.655, 11.996], [4.056, 7.616, 19.691], [0.595, 9.456, 19.304], [3.346, 6.041, 14.503], [5.06, 2.876, 15.73], [2.881, 3.987, 15.433], [6.019, 2.76, 17.733], [10.045, 6.507, 11.72], [0.772, 0.151, 17.291], [1.309, 3.269, 13.613], [9.302, 8.105, 18.937], [8.095, 6.16, 14.304]]}, "structure_after_r2SCAN": {"cell_angstrom": [10.5, 10.5, 29.0], "elements": "O O O Si O Si O Si O O O Si Si O Si O Si O O Si O O O Si Si O O O Si Si O Si O Si O Si O Si O Si O O Si O Si O O O O Si O O O O O O O O O O Si O Si O Si O O O O O Si O Hf Hf O Hf O O O O O O Hf O Hf Hf O Hf O Hf O O O O O Hf Hf Hf O O Hf O Hf O O O O Hf Hf O O O Hf O O O Hf O O Hf O O O Hf O O O O O O Hf O Hf O O O Hf O O Hf O O Hf O Sm Rb Sm O O O O O Sm Sm Sm O O Rb O Sm O O", "tags": "111010011010001111101001000000111001010101100100101101010011110010001110222112122122121111221112111212121121212122121122212221212111212212121221111111111111111111", "positions_angstrom": [[2.631, 5.71, 10.045], [6.063, 2.073, 13.566], [4.607, 0.083, 9.865], [3.048, 6.274, 8.571], [6.238, 3.148, 10.8], [3.704, 4.766, 6.106], [3.866, 1.414, 7.616], [5.353, 0.687, 13.081], [3.401, 9.111, 11.98], [5.513, 8.206, 5.491], [9.355, 3.661, 12.969], [8.765, 9.824, 6.424], [5.03, 0.634, 8.433], [2.208, 0.648, 5.667], [3.539, 10.449, 11.086], [6.371, 10.407, 11.98], [5.628, 7.167, 9.138], [8.303, 9.045, 11.19], [8.425, 1.174, 9.986], [8.962, 6.721, 6.615], [2.359, 6.98, 13.043], [8.94, 5.704, 7.895], [10.147, 10.12, 5.58], [2.375, 8.561, 13.175], [7.987, 1.631, 8.41], [7.657, 6.452, 5.644], [0.04, 3.918, 9.052], [5.44, 9.821, 7.542], [5.764, 9.775, 5.935], [8.961, 4.293, 8.691], [4.029, 1.055, 12.173], [6.728, 8.854, 11.579], [0.615, 1.549, 9.115], [3.611, 1.467, 6.016], [2.461, 5.691, 5.503], [6.652, 6.299, 13.411], [8.666, 0.412, 7.614], [0.249, 0.218, 13.308], [1.766, 6.825, 7.75], [1.004, 10.477, 9.154], [6.324, 6.992, 7.689], [8.176, 4.576, 10.054], [2.756, 4.272, 10.843], [6.371, 1.542, 8.483], [6.106, 6.777, 6.083], [9.669, 0.604, 12.043], [8.414, 3.063, 7.761], [5.112, 5.533, 5.68], [2.171, 10.474, 10.231], [1.471, 6.856, 6.141], [6.161, 8.282, 10.161], [10.267, 9.673, 9.807], [4.819, 0.511, 5.339], [3.45, 4.175, 12.232], [8.879, 8.308, 7.02], [5.718, 5.691, 9.811], [3.632, 4.993, 7.726], [3.628, 3.132, 5.694], [6.424, 7.804, 12.748], [1.15, 3.673, 11.22], [9.142, 10.339, 10.721], [5.455, 5.73, 14.332], [1.202, 9.896, 6.086], [1.726, 8.403, 5.606], [6.619, 4.666, 10.677], [1.096, 9.805, 7.69], [4.09, 7.516, 8.77], [7.354, 10.024, 5.607], [5.28, 10.216, 14.301], [2.733, 3.161, 9.577], [1.117, 2.957, 9.716], [10.402, 6.494, 5.873], [4.324, 9.896, 23.02], [9.581, 9.892, 23.032], [5.471, 1.143, 23.454], [4.492, 10.032, 19.579], [9.57, 5.242, 16.658], [0.544, 2.891, 21.635], [1.469, 1.398, 19.772], [5.796, 6.395, 21.634], [5.467, 4.646, 23.449], [1.665, 4.709, 19.853], [4.32, 6.393, 23.019], [8.327, 2.892, 21.449], [5.591, 7.226, 18.334], [1.662, 1.143, 21.917], [3.007, 10.08, 18.209], [1.042, 4.687, 16.525], [6.648, 1.139, 19.802], [7.933, 4.292, 17.65], [0.547, 9.893, 21.636], [8.322, 6.395, 21.448], [6.897, 4.42, 19.779], [8.38, 10.539, 17.088], [1.993, 6.258, 17.29], [1.656, 8.142, 21.913], [5.66, 2.881, 19.411], [2.578, 1.608, 17.852], [5.853, 9.637, 18.173], [3.03, 1.148, 23.392], [9.147, 4.677, 14.665], [0.224, 8.138, 23.447], [8.712, 6.712, 19.43], [5.466, 8.144, 23.45], [7.548, 3.864, 15.606], [4.092, 1.641, 19.219], [8.285, 1.144, 23.41], [2.698, 6.302, 19.266], [4.321, 2.893, 23.021], [1.218, 3.138, 17.849], [3.07, 6.39, 21.43], [10.494, 3.003, 15.394], [1.658, 4.641, 21.914], [3.075, 9.904, 21.432], [9.085, 2.67, 17.801], [5.802, 9.896, 21.64], [10.368, 2.826, 19.439], [4.507, 5.594, 18.681], [3.027, 4.645, 23.388], [9.578, 2.889, 23.031], [0.542, 6.39, 21.631], [1.567, 7.92, 19.845], [8.281, 8.144, 23.405], [6.912, 4.644, 21.931], [0.224, 4.64, 23.449], [9.452, 4.803, 19.247], [3.074, 2.891, 21.431], [0.608, 5.388, 14.595], [3.028, 8.145, 23.382], [9.48, 0.859, 19.49], [7.955, 10.114, 18.947], [4.792, 7.585, 16.57], [9.576, 6.39, 23.03], [9.766, 10.733, 14.582], [8.28, 4.643, 23.405], [8.33, 9.901, 21.449], [9.782, 1.319, 16.333], [0.228, 1.14, 23.452], [0.851, 9.224, 12.945], [6.916, 1.145, 21.934], [7.092, 8.064, 19.822], [5.801, 2.894, 21.641], [6.911, 8.145, 21.932], [1.407, 1.282, 13.301], [7.831, 2.364, 12.174], [9.475, 8.14, 15.79], [4.324, 9.781, 16.171], [3.86, 1.64, 16.338], [2.828, 8.83, 14.713], [7.452, 6.329, 17.914], [6.878, 5.292, 12.138], [4.219, 8.06, 19.571], [0.733, 9.81, 19.076], [3.377, 6.481, 15.052], [5.212, 3.323, 15.416], [2.895, 4.227, 15.417], [6.074, 3.229, 17.542], [10.359, 6.567, 11.702], [0.896, 0.538, 17.072], [1.548, 3.453, 13.561], [9.39, 8.485, 18.776], [8.12, 6.346, 14.101]]}, "notes_on_the_results": {"known_limit": "Where our DFT code holds a lanthanide's 4f shell in the core, it uses pslibrary's PAW files with an added f projector. That projector was set by agreement with VASP, so a repeat in VASP isn't wholly independent. "}, "run_times": ["melt and quench of 2 cells with the learned potential PET-MAD, 64 runs (162 atoms): 2,104 to 6,999 s each on 4 vCPUs (AMD EPYC, Intel Xeon).", "r²SCAN relaxation in our DFT code, 127 runs (162 atoms): 196 to 1,359 s each on 16 vCPUs (AMD EPYC, Intel Xeon).", "HSE06 single point in our DFT code, 4 runs (162 atoms): 490 to 1,117 s each on 16 vCPUs (AMD EPYC, Intel Xeon)."]}